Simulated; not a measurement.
{"series": "Wet etching by HF, with 3 further water molecules: Sn(OH)₃ bound to a metal through O", "what_changes": "the group that leaves", "about": "These values are gathered from the members' own records, and the series may have further members that aren't given here. A pair of members is compared in the methods that have both. The methods disagree on it if two put it in opposite orders, each by more than any stated margin, and it's otherwise too close to tell if one is within that margin. Signs are counted likewise. A percentage is null where the mean size is within the margin. Agreement between methods doesn't show that they're right.", "quantities": [{"quantity": "the free-energy barrier at 25 °C, in kJ/mol, as the largest rise from the separate reactants, their complex or an intermediate", "methods_and_checks": ["Each cluster is a free molecule, whose name gives the bond that breaks after a dash, or as atoms 1 and 2 of its SMILES, and one step's rate isn't a film's etch rate. The functionals' values are def2-TZVPD single points by PySCF 2.15.1, in SMD water unless another continuum is named, on B3LYP-D4's structures, which a learned potential proposed, and with B3LYP-D4's vibrations. Any CCSD(T) is Psi4 1.11's DLPNO, with MP2's correction to the basis limit and ωB97M-V's solvation. The separate reactants are the cluster alone, and the etchant with its waters, each at 1 mol/L but for water, which is pure. Every method's barrier is along the path whose top is the lowest found by ωB97M-V, though it may start from a minimum beside that path, and every method's highest free energy is on that same path, which needn't be the lowest by the other methods. These calculations missed their check against measurements. ωB97M-V's barriers are 13 kJ/mol (17%) off on average for molecules in water, and order 49 of 53 clearly different pairs rightly, but its differences are about as far off as the measured ones are large. Against films' etch rates it's 27 kJ/mol (30%) off for Si, Ge and their compounds, and 44 (54%) too low for metals' oxides. It orders only 24 of 35 clear pairs of films rightly, and wrongly makes nitride faster than silica in dilute HF, and Ge slower than Si in H₂O₂.", "A metal starts with at most four neighbours here, fewer than it has in many solids, and so may react far more easily than its film. Its levels include its uptake of water, which is taken to be fast, so they aren't like for like with a nonmetal's. It can take up only the case's own few waters, which it shares with any second metal, so it may still have too few."], "members": [{"member": "Sn(OH)₃–OIn(OH)₂(H₂O)", "note": "Binding first.", "ωB97M-V": 53.6, "PBE0-D3(BJ)": 47.7, "r²SCAN-D4": 53.1, "LC-ωPBE-D3(BJ)": 53.4, "ωB97M-V in C-PCM": 44.7}, {"member": "Sn(OH)₃–OGa(OH)₂(H₂O)", "note": "Binding first.", "ωB97M-V": 51.9, "PBE0-D3(BJ)": 46.9, "r²SCAN-D4": 51.1, "LC-ωPBE-D3(BJ)": 50.1, "ωB97M-V in C-PCM": 59.9}, {"member": "Sn(OH)₃–OZn(OH)(H₂O)₂", "note": "Binding first.", "ωB97M-V": 61.9, "ωB97M-V in C-PCM": 60.8}, {"member": "Sn(OH)₃–OSn(OH)₃", "note": "Binding first.", "ωB97M-V": 48.9, "PBE0-D3(BJ)": 43.9, "r²SCAN-D4": 48.4, "LC-ωPBE-D3(BJ)": 48.9, "ωB97M-V in C-PCM": 43.8}]}, {"quantity": "the path's highest free energy above the separate reactants at 25 °C, in kJ/mol", "methods_and_checks": ["Each cluster is a free molecule, whose name gives the bond that breaks after a dash, or as atoms 1 and 2 of its SMILES, and one step's rate isn't a film's etch rate. The functionals' values are def2-TZVPD single points by PySCF 2.15.1, in SMD water unless another continuum is named, on B3LYP-D4's structures, which a learned potential proposed, and with B3LYP-D4's vibrations. Any CCSD(T) is Psi4 1.11's DLPNO, with MP2's correction to the basis limit and ωB97M-V's solvation. The separate reactants are the cluster alone, and the etchant with its waters, each at 1 mol/L but for water, which is pure. Every method's barrier is along the path whose top is the lowest found by ωB97M-V, though it may start from a minimum beside that path, and every method's highest free energy is on that same path, which needn't be the lowest by the other methods. These calculations missed their check against measurements. ωB97M-V's barriers are 13 kJ/mol (17%) off on average for molecules in water, and order 49 of 53 clearly different pairs rightly, but its differences are about as far off as the measured ones are large. Against films' etch rates it's 27 kJ/mol (30%) off for Si, Ge and their compounds, and 44 (54%) too low for metals' oxides. It orders only 24 of 35 clear pairs of films rightly, and wrongly makes nitride faster than silica in dilute HF, and Ge slower than Si in H₂O₂.", "A metal starts with at most four neighbours here, fewer than it has in many solids, and so may react far more easily than its film. Its levels include its uptake of water, which is taken to be fast, so they aren't like for like with a nonmetal's. It can take up only the case's own few waters, which it shares with any second metal, so it may still have too few."], "members": [{"member": "Sn(OH)₃–OIn(OH)₂(H₂O)", "ωB97M-V": -70.6, "PBE0-D3(BJ)": -47.5, "r²SCAN-D4": -77.9, "LC-ωPBE-D3(BJ)": -60.3, "ωB97M-V in C-PCM": -78.3}, {"member": "Sn(OH)₃–OGa(OH)₂(H₂O)", "ωB97M-V": -40.1, "PBE0-D3(BJ)": -30.6, "r²SCAN-D4": -49.8, "LC-ωPBE-D3(BJ)": -34.5, "ωB97M-V in C-PCM": -50.2}, {"member": "Sn(OH)₃–OZn(OH)(H₂O)₂", "ωB97M-V": -74.8, "r²SCAN-D4": -80.4, "ωB97M-V in C-PCM": -88.7}, {"member": "Sn(OH)₃–OSn(OH)₃", "ωB97M-V": -57.3, "PBE0-D3(BJ)": -37.4, "r²SCAN-D4": -63.9, "LC-ωPBE-D3(BJ)": -52.2, "ωB97M-V in C-PCM": -58.9}]}, {"quantity": "the free energy of the whole reaction with the neutral reagent, between separate molecules with no explicit water at 25 °C, in kJ/mol", "methods_and_checks": ["Each cluster is a free molecule, whose name gives the bond that breaks after a dash, or as atoms 1 and 2 of its SMILES, and one step's rate isn't a film's etch rate. The functionals' values are def2-TZVPD single points by PySCF 2.15.1, in SMD water unless another continuum is named, on B3LYP-D4's structures, which a learned potential proposed, and with B3LYP-D4's vibrations. Any CCSD(T) is Psi4 1.11's DLPNO, with MP2's correction to the basis limit and ωB97M-V's solvation. The separate reactants are the cluster alone, and the etchant with its waters, each at 1 mol/L but for water, which is pure.", "Against eight measured equilibria, ωB97M-V's net reactions are 28 kJ/mol (109%) too favourable for the four in which HF replaces a borate's OH, and 6 (47%) off on average for the rest.", "Against the NBS tables (Wagman et al., J. Phys. Chem. Ref. Data 11, Suppl. 2, 1982), ωB97M-V in SMD hydrates a lone HF 14 kJ/mol (43%) too weakly, and a water 4 kJ/mol (16%) too strongly, which by itself makes the side with HF too high."], "members": [{"member": "Sn(OH)₃–OIn(OH)₂(H₂O)", "ωB97M-V": -26.0, "PBE0-D3(BJ)": -22.1, "r²SCAN-D4": -24.6, "LC-ωPBE-D3(BJ)": -26.1, "CCSD(T)": -18.6, "ωB97M-V in C-PCM": -17.2}, {"member": "Sn(OH)₃–OGa(OH)₂(H₂O)", "ωB97M-V": -26.7, "PBE0-D3(BJ)": -22.5, "r²SCAN-D4": -25.0, "LC-ωPBE-D3(BJ)": -26.4, "CCSD(T)": -21.6, "ωB97M-V in C-PCM": -17.7}, {"member": "Sn(OH)₃–OZn(OH)(H₂O)₂", "ωB97M-V": -26.1, "PBE0-D3(BJ)": -21.2, "r²SCAN-D4": -22.7, "LC-ωPBE-D3(BJ)": -27.4, "CCSD(T)": -21.7, "ωB97M-V in C-PCM": -11.2}, {"member": "Sn(OH)₃–OSn(OH)₃", "ωB97M-V": -36.4, "PBE0-D3(BJ)": -34.4, "r²SCAN-D4": -37.4, "LC-ωPBE-D3(BJ)": -36.9, "CCSD(T)": -28.8, "ωB97M-V in C-PCM": -29.8}], "agreement": {"margin": 4.0, "all methods": {"on_each_member's_sign": {"agree": 4, "disagree": 0}, "on_each_pair's_order": {"agree": 3, "disagree": 0, "too_close_to_tell": 3}}, "PBE0-D3(BJ) against ωB97M-V": {"on_each_member's_sign": {"agree": 4, "disagree": 0}, "on_each_pair's_order": {"agree": 3, "disagree": 0, "too_close_to_tell": 3}, "mean_difference": 3.75, "mean_absolute_difference_as_percent_of_the_mean_size": 13.0, "mean_absolute_difference_in_changes_between_members_as_percent_of_their_mean_size": 28.3}, "r²SCAN-D4 against ωB97M-V": {"on_each_member's_sign": {"agree": 4, "disagree": 0}, "on_each_pair's_order": {"agree": 3, "disagree": 0, "too_close_to_tell": 3}, "mean_difference": 1.38, "mean_absolute_difference_as_percent_of_the_mean_size": 6.5, "mean_absolute_difference_in_changes_between_members_as_percent_of_their_mean_size": 42.5}, "LC-ωPBE-D3(BJ) against ωB97M-V": {"on_each_member's_sign": {"agree": 4, "disagree": 0}, "on_each_pair's_order": {"agree": 3, "disagree": 0, "too_close_to_tell": 3}, "mean_difference": -0.4, "mean_absolute_difference_as_percent_of_the_mean_size": 1.9, "mean_absolute_difference_in_changes_between_members_as_percent_of_their_mean_size": 16.4}, "CCSD(T) against ωB97M-V": {"on_each_member's_sign": {"agree": 4, "disagree": 0}, "on_each_pair's_order": {"agree": 3, "disagree": 0, "too_close_to_tell": 3}, "mean_difference": 6.12, "mean_absolute_difference_as_percent_of_the_mean_size": 21.3, "mean_absolute_difference_in_changes_between_members_as_percent_of_their_mean_size": 37.4}, "ωB97M-V in C-PCM against ωB97M-V": {"on_each_member's_sign": {"agree": 4, "disagree": 0}, "on_each_pair's_order": {"agree": 3, "disagree": 0, "too_close_to_tell": 3}, "mean_difference": 9.82, "mean_absolute_difference_as_percent_of_the_mean_size": 34.1, "mean_absolute_difference_in_changes_between_members_as_percent_of_their_mean_size": 78.9}}}]}